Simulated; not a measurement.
{"formula": "ZrRuIrAl", "space_group": "F-43m", "property": "Bader charges", "method": {"name": "r²SCAN, with Bader's analysis of the density", "program": "our DFT code", "known_error": "In our tests on over 100 crystals, our DFT code's and VASP's mean charges of an element differed by 0.01 e in the median, and by about 0.3 e at most, in perchlorates, where our DFT code's match a calculation with all the electrons."}, "notes": ["A Bader charge is not an oxidation state: in a salt it's usually smaller, and in an alloy it also counts how the atoms share the space.", "Our own script averages the atoms' charges, and gives any maximum of the density on a bond between two like atoms of a non-metal or metalloid to those atoms.", "The values leave out spin–orbit coupling.", "The remaining notes are on the crystal's structure and ground state.", "In an intermetallic compound, boride, carbide or silicide of a transition metal, the gap in r²SCAN can be too wide as well as too narrow."], "structure": {"cell": {"a": 6.282}, "sites": [["Zr", "4a", 0, 0, 0], ["Ru", "4c", 0.25, 0.25, 0.25], ["Ir", "4d", 0.75, 0.75, 0.75], ["Al", "4b", 0.5, 0.5, 0.5]], "relaxed_in": "r²SCAN", "starting_structure": "a calculated one from the Open Quantum Materials Database"}, "values": {"mean_charges_e": {"Zr": 1.72, "Ru": -1.28, "Ir": -2.29, "Al": 1.85}, "mean_basin_volumes_Å3": {"Zr": 11.5, "Ru": 19.9, "Ir": 24.2, "Al": 6.3}}, "ground_state": {"method": "r²SCAN", "program": "our DFT code", "energy_above_hull_meV_per_atom": 0, "magnetic_order": "none"}, "run_times": {"this_property": ["Our DFT code, r²SCAN single point with Bader charges (4 atoms, 9×9×9 k-mesh): 7 s on 4 vCPUs (AMD EPYC)."]}}